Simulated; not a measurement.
{"formula": "La2MgZnTe5", "space_group": "Cmc2_1", "property": "point defect", "of": {"defect": "Al on Mg's site"}, "method": {"name": "HSE06 supercell at one k-point, with the atoms held where r²SCAN+rVV10 left them after a search in PBEsol, and corrected for its size", "program": "VASP 6.6.1, with our DFT code for the band gap and the permittivities, and pydefect 0.10.1 for the correction"}, "notes": ["Charges from +1 to −1 were calculated, in a supercell of 54 atoms whose images lie 11.5 Å apart. There, at one mean-value k-point, away from Γ, VASP relaxed eleven defect structures with PBEsol, and then, with r²SCAN+rVV10, the best at each charge that the defect held. A relaxation stops, often at its first step in the second functional, once it is predicted to gain under 4 meV more in the first or 8 meV in the second, and that gain is counted. One that runs out of steps may have up to 50 meV left. The size correction (after Kumagai and Oba) uses a static permittivity of 19 to 20 by axis.", "Only the nearest neighbours are listed, so longer bonds may be left out.", "The remaining notes are on the crystal's structure and ground state.", "Without spin–orbit coupling, a narrow gap in r²SCAN+rVV10 of a compound of Sb, Te, Hg or Tl can be too wide as well as too narrow.", "With spin–orbit coupling a gap in r²SCAN+rVV10 is usually too narrow, so it needn't be nearer the real one than the gap without."], "caution": "Some of these results are doubtful; see the notes after them.", "values": {"host_band_gap_eV": 1.37, "stable_charges": [1, 0], "further_charges_may_be_stable": true, "transition_levels": [{"charges": "+1/0", "above_valence_band_eV": null, "below_conduction_band_eV": null}]}, "structure": {"cell": {"a": 4.366, "b": 19.011, "c": 12.95}, "sites": [["La", "4a", 0, 0.1132, 0], ["La", "4a", 0, 0.1307, 0.3839], ["Mg", "4a", 0, 0.2025, 0.6738], ["Zn", "4a", 0, 0.4367, 0.2318], ["Te", "4a", 0, 0.0468, 0.6246], ["Te", "4a", 0, 0.2861, 0.0231], ["Te", "4a", 0, 0.3103, 0.3335], ["Te", "4a", 0, 0.3544, 0.688], ["Te", "4a", 0, 0.4977, 0.9078]], "relaxed_in": "r²SCAN+rVV10", "starting_structure": "a calculated one from the Alexandria database"}, "ground_state": {"method": "r²SCAN+rVV10", "program": "our DFT code", "energy_above_hull_meV_per_atom": 21, "magnetic_order": "none"}, "notes_on_the_results": {"notes": ["VASP then ran HSE06 on three of the defect's structures and on the perfect cell, with the atoms held. Those are the states that were stable in r²SCAN or might become so, and the hybrid hasn't tested any other charge. The valence-band top is the perfect cell's highest level, moved by r²SCAN's step from its k-point to the true top, and the gap of 1.4 eV is HSE06's by our DFT code. These values leave out spin–orbit coupling, which narrows the ground state's gap by 0.20 eV.", "A carrier that is widely spread in r²SCAN isn't shown to be localised in the hybrid. In so small a cell its exchange with itself and the size correction then make its level too deep, so that isn't settled.", "As the Fermi level rises through the gap, the defect's charge goes from +1 to 0. (+1/0) isn't settled, and came out 1.21 eV above the valence-band top and 0.16 eV below the conduction-band bottom. No negative state was found to be stable in the gap (though the crossing (0/−1) lies only 0.11 eV inside the conduction band).", "Counting from the valence-band top, the study from r²SCAN+rVV10's energies, in the same gap, has (+1/0) at 1.27 eV.", "At a charge of +1, it has 6 Te at 2.75 to 2.94 Å and 2 Zn at 3.56 Å, where Mg had 6 Te at 2.89 to 3.03 Å and 2 Zn at 3.51 Å. At a charge of 0, with one unpaired electron and 40% of the atoms' spin on one Al, it has 6 Te at 2.83 to 3.03 Å and 2 Zn at 3.55 Å, where Mg had 6 Te at 2.89 to 3.03 Å and 2 Zn at 3.51 Å.", "Much of the conduction-band bottom lies on La, whose 4f levels r²SCAN+rVV10 misplaces, so the defect's levels are less sure than usual. At a charge of −1 the extra electrons spread widely from each of the search's usual starting structures that settled in PBEsol, whose conduction band lies too low. So four distorted starting structures were relaxed again at a k-point where that band lies 0.11 eV higher. None gave a settled structure with those electrons localised in the gap. A DX centre isn't ruled out."], "on_the_method": {"known_error": "Twenty donors' levels were 0.13 eV from measured ones on average, but the eight deeper than 0.1 eV were 0.3 off and the worst 1.2."}}, "run_times": {"this_property": ["Our DFT code, r²SCAN single point, 2 runs (18 atoms): 21 s (20 k-points) and 51 s (80 k-points) on 4 vCPUs (AMD EPYC).", "Our DFT code, r²SCAN single point with band energies (18 atoms, 20 k-points, bands at 48 k-points): 22 s on 16 vCPUs (AMD EPYC).", "Our DFT code, r²SCAN single point with band energies, 2 runs (18 atoms): 28 s (60 k-points, bands at 4 k-points) and 34 s (20 k-points, bands at 16 k-points) on 4 vCPUs (AMD EPYC).", "Our DFT code, HSE06 single point with band energies (18 atoms, 48 k-points, bands at 1 k-point): 13 min on 32 vCPUs (AMD EPYC).", "Our DFT code, r²SCAN DFPT Γ-point phonons, permittivity and Born charges with their ground state (18 atoms, 81 k-points, further k-points of its own for the field's response): 5.0 min on 16 vCPUs (AMD EPYC).", "pydefect, finite-size charge corrections, 12 runs: 2 to 3 s each on 4 vCPUs, summing to 28 s.", "Its runs, timed or not, include those on the perfect crystal, and the semilocal search for the defect's structures."]}}